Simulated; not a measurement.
{"formula": "SrLaAuZn", "space_group": "P4mm", "property": "electric field gradients and quadrupole couplings", "method": {"name": "r²SCAN", "program": "dft", "known_error": "These runs use's own PAW data, which differ from the ground state's."}, "notes": ["The gradients are for atoms at rest. Vzz is the tensor's principal value of largest size. A coupling is the size of eQVzz/h, for the isotope's tabulated quadrupole moment Q (Stone, IAEA, INDC(NDS)-0833, 2021).", "Spin–orbit coupling is left out, which can move the gradients at and beside Au. In our tests it moved some heavy elements' by next to nothing, and Bi's in Bi₂Se₃ by over half."], "caution": "Some of these results are doubtful; see the notes after them.", "structure": {"cell": {"a": 3.823, "c": 7.595}, "sites": [["Sr", "1a", 0, 0, 0], ["La", "1a", 0, 0, 0.4937], ["Au", "1b", 0.5, 0.5, 0.2742], ["Zn", "1b", 0.5, 0.5, 0.7231]], "relaxed_in": "r²SCAN", "starting_structure": "a calculated one from the Alexandria database"}, "values": {"sites": {"Sr": {"Vzz_1e21_V_per_m2": -1.06, "asymmetry": 0.0, "isotope": "87Sr", "quadrupole_coupling_size_MHz": 7.84, "highest_NQR_line_MHz": 1.31}, "La": {"Vzz_1e21_V_per_m2": 2.15, "asymmetry": 0.0, "isotope": "139La", "quadrupole_coupling_size_MHz": 10.7, "highest_NQR_line_MHz": 2.29}, "Au": {"Vzz_1e21_V_per_m2": -13.5, "asymmetry": 0.0, "Vzz_axis": "along c (towards a neighbouring Zn)", "isotope": "197Au", "quadrupole_coupling_size_MHz": 179, "highest_NQR_line_MHz": 89.3}, "Zn": {"Vzz_1e21_V_per_m2": 1.4, "asymmetry": 0.0, "isotope": "67Zn", "quadrupole_coupling_size_MHz": 4.14, "highest_NQR_line_MHz": 1.24}}}, "ground_state": {"method": "r²SCAN", "program": "dft", "energy_above_hull_meV_per_atom": 57, "magnetic_order": "none"}, "notes_on_the_results": {"notes": ["By Löwdin's projections in the DFT code, Au's d orbitals hold 9.63 electrons, and dxy + dx²−y² − (dxz + dyz)/2 − dz² is −0.01, with z along the axis of Vzz. These counts move charge from anions to cations, so they compare only between sites with like neighbours, and to about 0.03 electron. A positive imbalance makes Vzz more positive, but uneven p orbitals, which aren't counted, often outweigh it.", "The gradient at Au is less sure than the known error says. Those of linear gold(I) were 11 to 38% too small, and those of square-planar gold(III) up to 1.9 mm/s off, most of all where the measured one is near zero.", "At Sr, La and Zn, a coarser mesh of k-points may change the gradient by up to a quarter, or by 0.04 × 10²¹ V/m² where it is small."]}, "run_times": {"this_property": ["r²SCAN single point with electric field gradients (4 atoms, 8,820 k-points): 2.6 min on 4 vCPUs (Intel Xeon).", "r²SCAN single point with electric field gradients on a coarser k-mesh as a check (4 atoms, 3,584 k-points): 34 s on 4 vCPUs (Intel Xeon).", "r²SCAN single point (4 atoms, 1,960 k-points): 37 s on 4 vCPUs (AMD EPYC).", "Together these used 15 vCPU-minutes."]}}